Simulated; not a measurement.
{"formula": "KAs", "space_group": "P2_12_12_1", "property": "refractive index and optical absorption", "method": {"name": "r²SCAN+rVV10 by independent particles, moved to HSE06's gap, without excitons, local fields, phonons or spin–orbit coupling", "program": "dft", "known_error": "In our tests on 54 crystals with direct gaps over 1.2 eV, it missed the refractive index measured below the gap by 3% on average, while Abbe numbers were about a quarter too high, and absorption near the edge was often only half the measured."}, "notes": ["The onsets share the error of HSE06's gap. In our tests on 150 semiconductors to which it gave 1 to 4 eV, HSE06 missed the measured gap by 0.3 eV on average, and was up to about 1 eV too narrow in ionic ones."], "caution": "The crystal's structure or ground state is in some doubt; see the notes after the results.", "values": {"refractive_index_at_long_wavelengths": 2.62, "electronic_permittivity": 6.89, "refractive_index_at_589_nm": 2.97, "refractive_index_at_589_nm_by_polarisation": {"along a": 3.18, "along b": 2.89, "along c": 2.93}, "birefringence_at_long_wavelengths": 0.502, "birefringence_at_589_nm": 0.286, "abbe_number": null, "onset_of_direct_absorption_at_1_per_μm_eV": 1.39, "onset_above_band_gap_eV": 0.02, "onset_of_direct_absorption_at_10_per_μm_eV": 2.0, "direct_absorption_at_589_nm_per_μm": 13, "efficiency_of_an_ideal_solar_cell_0.5_μm_thick_by_direct_absorption_percent": 32.3}, "structure": {"cell": {"a": 6.398, "b": 6.62, "c": 11.515}, "sites": [["K", "4a", 0.0962, 0.1072, 0.4172], ["K", "4a", 0.1714, 0.343, 0.7838], ["As", "4a", 0.0914, 0.5633, 0.5315], ["As", "4a", 0.1726, 0.1777, 0.1142]], "relaxed_in": "r²SCAN+rVV10", "starting_structure": "a measured one from the Crystallography Open Database"}, "ground_state": {"method": "r²SCAN+rVV10", "program": "dft", "energy_above_hull_meV_per_atom": 0, "magnetic_order": "none"}, "notes_on_the_results": {"notes": ["Every transition is moved up by 0.37 eV, which makes the least direct gap 1.37 eV, as in HSE06. That is also its band gap.", "The transition across r²SCAN+rVV10's least direct gap, at Γ, is weak: its Kane energy 2|p|²/m is 0.85 eV, as a mean over polarisations (2.5 along a, 0.00 along b and 0.00 along c). The first transition at that point whose mean Kane energy is 1 eV or more lies 1.67 eV higher.", "Some polarisation reaches 1 per μm at 1.37 eV, and at 1.85 eV all of them do, a spread of 0.48 eV. By axis, it is first reached at 1.37 eV along a, 1.70 eV along b and 1.85 eV along c.", "Up to 8 eV, the mean ε₂, smoothed, has peaks of 11 at 3.2 eV, 8.5 at 4.9 eV and 7.5 at 6.0 eV.", "Light of 589 nm lies above the direct gap, so the index there is the real part of a complex one, which we haven't tested and which can change fast with the wavelength. The mean index doesn't rise from 656 nm to 486, where it is 3.10 and 3.09, so it has no Abbe number.", "Sunlight (AM1.5G) offers 34.1 mA/cm² above the band gap of 1.37 eV, of which a film 500 nm thick on a mirror, with no reflection at its front, absorbs 32.8. With only the radiative loss of a perfect absorber with that gap, a film's efficiency would be 32.3%.", "The remaining notes are on the crystal's structure and ground state.", "At its size, the gap in r²SCAN+rVV10 is typically 20 to 40% too narrow, by our tests, and can be under half the real one."]}, "run_times": {"this_property": ["HSE06 single point with band energies (16 atoms, 32 k-points, bands at 1 k-point): 52 s on 32 vCPUs (Intel Xeon).", "r²SCAN+rVV10 single point with independent-particle optics, 2 runs (16 atoms, 64 k-points): 64 s (1 k-point for the optics, 26 empty bands) and 20 min (86 empty bands) on 4 vCPUs (AMD EPYC).", "Together these used 1.9 vCPU-hours."]}}